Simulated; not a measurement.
{"formula": "BaZnOSe", "space_group": "P6_3mc", "property": "effective masses", "method": {"name": "r²SCAN without spin–orbit coupling or phonons, as the bare bands' conductivity masses, averaged over each edge's carriers at 300 K", "program": "The DFT code and BoltzTraP2 26.3.1", "known_error": "In our tests against HSE06 with spin–orbit coupling, r²SCAN's mean masses were 8% off for the electrons of 12 semiconductors and 13% off for the holes of nine, which were mostly too light."}, "notes": ["A carrier's mass is the harmonic mean over directions.", "The distance to the next band is the least at one k-point, among the states within 0.1 eV of the edge.", "The remaining notes are on the crystal's structure and ground state.", "The gap in r²SCAN is typically 20 to 30% too narrow, by our tests."], "structure": {"cell": {"a": 4.165, "c": 12.258}, "sites": [["Ba", "2b", "1/3", "2/3", 0], ["Zn", "2a", 0, 0, 0.2201], ["O", "2a", 0, 0, 0.0662], ["Se", "2b", "1/3", "2/3", 0.2908]], "relaxed_in": "r²SCAN", "starting_structure": "a calculated one, made by putting other elements into a structure from the Materials Project or the Crystallography Open Database and relaxing it with the learned potential PET-OMat"}, "values": {"electron_mass_mₑ": 0.24, "electron_masses_by_direction_mₑ": {"in the ab plane": 0.18, "along c": 0.69}, "electron_density_of_states_mass_mₑ": 0.27, "effective_density_of_conduction_states_at_300_K_per_cm3": 3.5e+18, "conduction_bottom_at": "Γ", "distance_to_the_next_conduction_band_eV": 0.16, "hole_mass_mₑ": 1.1, "hole_masses_by_direction_mₑ": {"in the ab plane": 0.89, "along c": 2.7}, "hole_density_of_states_mass_mₑ": 1.9, "effective_density_of_valence_states_at_300_K_per_cm3": 6.7e+19, "valence_top_at": "Γ", "distance_to_the_next_valence_band_eV": 0.0}, "ground_state": {"method": "r²SCAN", "program": "dft", "energy_above_hull_meV_per_atom": 38, "magnetic_order": "none"}, "notes_on_the_results": {"notes": ["Two bands meet at the valence top, to within 5 meV."]}, "run_times": {"this_property": ["r²SCAN single point with band energies, 4 runs (8 atoms, 72 k-points): from 8 s (bands at 26 k-points) to 14 s (bands at 67 k-points) on 4 vCPUs (AMD EPYC), summing to 48 s.", "r²SCAN single point with band energies, 2 runs (8 atoms, 72 k-points, bands at 320 k-points): 12 to 14 s each on 16 vCPUs (AMD EPYC).", "BoltzTraP2, band interpolation and Boltzmann transport (8 atoms, 7 bands, 169 irreducible k-points): 19 s on 4 vCPUs (AMD EPYC).", "Together these used 11 vCPU-minutes."]}}